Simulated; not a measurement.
{"formula": "Ta", "space_group": "Im-3m", "property": "surface energy and work function", "of": {"face": "(1 1 0)", "termination": "Ta, with Ta at 2.34 Å beneath it as cut"}, "method": {"name": "r²SCAN on a slab", "program": "dft", "known_error": "In our r²SCAN tests, work functions were 0.2 eV too low on average and up to 0.7 (37 faces of 16 crystals), and five elements' mean surface energies within 21% of measurement; compounds' are untested."}, "notes": ["The surface stress is rough: in our test on one face of a metal, it went from 0.8 to 1.9 N/m with the mesh and the thickness.", "The cut breaks 51.8 Ta–Ta (2.86 to 3.30 Å) bonds per nm², for the two new faces together.", "The slab is bare and stoichiometric. A learned potential (PET-OMat) chose its cut and starting positions, from which r²SCAN relaxed it. A reconstruction may have been missed, and no other thickness was tried.", "The values leave out spin–orbit coupling.", "The remaining notes are on the crystal's structure and ground state.", "A real form can lie above another if it is made at high pressure or temperature. DFT can also misrank two forms, as r²SCAN puts rutile above anatase, and hcp Co above bcc."], "caution": "The crystal's structure or ground state is in some doubt; see the notes after the results.", "structure": {"cell": {"a": 3.305}, "sites": [["Ta", "2a", 0, 0, 0]], "relaxed_in": "r²SCAN", "starting_structure": "a measured one from the Crystallography Open Database", "slab": {"atoms": 7, "thickness_A": 16.4, "surface_cell": {"a": 2.86, "b": 2.86, "gamma": 109.5}}}, "values": {"surface_energy_J_per_m2": 2.57, "work_function_eV": 4.85, "tensile_surface_stress_averaged_over_directions_N_per_m": 3.0, "outer_atoms_move_out_from_slab_middle_A": {"Ta": -0.1}}, "measured": ["The measured work function is 4.25 eV, on a polycrystal (quoted by Tran et al., arXiv:1902.07811, 2019).", "The measured work function is 4.1 eV, on the (100) face, on a single crystal (quoted by Tran et al., arXiv:1902.07811, 2019).", "The measured work function is 4.74 eV, on the (110) face, on a single crystal (quoted by Tran et al., arXiv:1902.07811, 2019).", "The measured work function is 4.45 eV, on the (211) face, on a single crystal (quoted by Tran et al., arXiv:1902.07811, 2019).", "A measured value depends on the face, and on how clean and flat the surface was.", "Measured on Ta (bcc, Im-3m): mean surface energy 2.9 J/m² (best value, extrapolated to 0 K).", "Measured on Ta (bcc, Im-3m): mean surface energy 2.8 J/m².", "Measured on Ta (bcc, Im-3m): mean surface energy 2.9 J/m² (value for 0 K).", "Measured: work function 4.8 eV (bcc, single crystal, (110) face, thermionic emission).", "Measured: work function 4.75 eV (single crystal, (110) face, thermionic emission)."], "ground_state": {"method": "r²SCAN", "program": "dft", "energy_above_hull_meV_per_atom": 9, "magnetic_order": "none"}, "notes_on_the_results": {"notes": ["The remaining notes are on the crystal's structure and ground state.", "The crystal lies 9 meV per atom above another structure of this formula, a measured one (COD 2105715) in space group P-42_1m."]}, "run_times": {"this_property": ["The learned potential PET-OMat, screening and relaxations of candidate slabs, 3 runs (at most 112 atoms): from 17 s (1 face) to 30 s (7 faces) on 16 vCPUs (AMD EPYC), summing to 64 s.", "r²SCAN relaxation in a fixed cell, 3 runs (cell with vacuum): from 13 s (7 atoms, 169 k-points, 3 steps) to 4.3 min (24 atoms, 52 k-points, 7 steps) on 16 vCPUs, summing to 5.0 min.", "r²SCAN relaxation in a fixed cell (9 atoms, 121 k-points, cell with vacuum, 3 steps): 23 s on 4 vCPUs (AMD EPYC).", "r²SCAN single point, 5 runs: from 11 s (1 atom, 10,108 k-points) to 34 s (1 atom, 11,172 k-points) on 4 vCPUs (AMD EPYC), summing to 1.9 min.", "r²SCAN single point, 3 runs: from 21 s (12 atoms, 228 k-points, cell with vacuum) to 44 s (24 atoms, 114 k-points, cell with vacuum) on 16 vCPUs, summing to 91 s.", "Together these used 2.2 vCPU-hours.", "These runs were for 4 cuts of its faces together."]}}